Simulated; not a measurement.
{"formula": "ZnMnO3", "space_group": "R-3", "property": "refractive index and optical absorption", "method": {"name": "r²SCAN+U by independent particles, moved to HSE06's gap, without excitons, local fields, phonons or spin–orbit coupling", "program": "dft", "known_error": "We have no test on magnets, and in our tests on 54 other crystals with direct gaps over 1.2 eV, it missed the refractive index measured below the gap by 3% on average."}, "notes": ["In a magnet one shift for all transitions is crude, and those within an ion's own shell, which colour many such crystals, are missing.", "The onsets share the error of HSE06's gap. In our tests on 44 magnetic insulators of 3d metals, HSE06 missed the measured gap, mostly an edge of absorption, by 0.7 eV on average, and was usually too wide.", "Coordinates of k are in the reciprocal axes of the conventional cell.", "The remaining notes are on the crystal's structure and ground state.", "In our tests on oxides, the gap in r²SCAN with a U missed measured ones by 0.5 eV on average, and was about as often too wide as too narrow.", "r²SCAN+U can choose the wrong magnetic order, or give one to a crystal that really has none."], "structure": {"cell": {"a": 4.961, "c": 13.757}, "sites": [["Zn", "6c", 0, 0, 0.1339], ["Mn", "6c", 0, 0, 0.3408], ["O", "18f", 0.0155, 0.3745, 0.9229]], "relaxed_in": "r²SCAN+U (U = 1.7 eV on Mn)", "starting_structure": "a calculated one from the Materials Project"}, "values": {"refractive_index_at_long_wavelengths": 2.42, "electronic_permittivity": 5.84, "refractive_index_at_589_nm": 2.56, "refractive_index_at_589_nm_by_polarisation": {"across c": 2.59, "along c": 2.48}, "birefringence_at_long_wavelengths": 0.091, "birefringence_at_589_nm": 0.107, "abbe_number": 13, "onset_of_direct_absorption_at_1_per_μm_eV": 3.38, "onset_above_band_gap_eV": 0.08, "onset_of_direct_absorption_at_10_per_μm_eV": 3.62, "direct_absorption_at_589_nm_per_μm": 0, "efficiency_of_an_ideal_solar_cell_0.5_μm_thick_by_direct_absorption_percent": 1.8}, "ground_state": {"method": "r²SCAN+U", "program": "dft", "energy_above_hull_meV_per_atom": 8, "magnetic_order": "ferromagnetic"}, "notes_on_the_results": {"notes": ["Every transition is moved up by 1.23 eV, which makes the least direct gap 3.37 eV, as in HSE06. The band gap in HSE06 is 3.30 eV, and without phonons nothing is absorbed between the two.", "The transition across r²SCAN+U's least direct gap, at a point near k = (0.24, 0.31, 1), is weak: its Kane energy 2|p|²/m is 0.21 eV, as a mean over polarisations (0.30 across c and 0.02 along c). The first transition at that point whose mean Kane energy is 1 eV or more lies 1.94 eV higher.", "Some polarisation reaches 1 per μm at 3.37 eV, and at 3.46 eV all of them do, a spread of 0.09 eV. By axis, it is first reached at 3.37 eV across c and 3.46 eV along c.", "Up to 10 eV, the mean ε₂, smoothed, has a peak of 10 at 5.4 eV."]}, "run_times": {"this_property": ["HSE06 single point with band energies (10 atoms, 81 k-points, bands at 3 k-points, spin-polarised): 11 min on 16 vCPUs (Intel Xeon).", "r²SCAN+U single point with independent-particle optics, 2 runs (10 atoms, 8×8×8 k-mesh, spin-polarised): 50 s (1 k-point for the optics, 24 empty bands) and 4.6 min (35 empty bands) on 16 vCPUs.", "Together these used 4.4 vCPU-hours."]}}